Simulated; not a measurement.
{"fragment": "H", "formula": "H", "covered_by": "Cl*, 12 in the cell, or 8.6 a nm²", "face": "Al₃Ta(110)", "about": "Part of a network of reactions for the thermal atomic layer deposition of Al3Ta on itself. The slab was cut from the crystal at rev-vdW-DF2's lattice (a = 3.846, c = 8.550 Å), and is 8.1 Å thick, with its lowest 57% of atoms held and Al outermost. In rev-vdW-DF2 it had the lowest surface energy of 23 endings of 9 low-index faces that aren't polar, each in its smallest cell, at chemical potentials midway between those of the film's equilibria with its two neighbouring solids. In rev-vdW-DF2's tests of this slab with Cl, CO and an adatom, a finer k-mesh than the energies' moved an energy of adsorption by up to 0.01 eV (0.7%), a wider cell (where the site was the same) by 0.01 eV (0.6%), and more held layers by 0.04 eV (2.3%), where the percentages are of those energies' mean size.", "method": "Plane-wave PAW DFT in our DFT code. rev-vdW-DF2 made the structures and vibrations, from starts that learned potentials proposed, and r²SCAN+rVV10, optB88-vdW and RPBE are single points on those structures. optB88-vdW is close kin to rev-vdW-DF2, so their agreement shows little. RPBE has no dispersion, so it binds large fragments too weakly, to the slab and to each other. A star marks what is adsorbed. Energies are electronic, with no zero-point energy unless they say so. PET-MAD ran with D3 dispersion. The slab is Al66Ta18, with its lowest 48 atoms held, in a cell of 1.40 nm² by 25 Å, with a dipole correction. Its k-mesh is 2×2 shifted for structures and 3×3 for energies, which are extrapolated from a Gaussian smearing of 0.2 eV. Each energy had a search for lower electronic states. rev-vdW-DF2's also tested for a magnet, and the other methods have spin only where it found one. In a bond or a structure the slab's atoms are marked (s) and the layer's (l), and z is from the slab's highest atom under the layer alone. Atoms count as bonded within 1.22 times the sum of their covalent radii plus 0.1 Å, and hollows of different stacking aren't told apart. Wavenumbers are with the slab held still, so by the reduced mass the stretch of a bond to one of its atoms is too low, by up to about half where that atom is much the lighter. The layer is held still too, so the stretch of a heavy atom's bond to one of its light atoms can be several times too low. The layer's copies are spectators, and whatever the equation names is added to them. Every structure has that same count, which stay whole on the slab but are arranged anew, and its energy is taken against the layer alone, as its own search arranged it, which needn't be the lowest way. What is added can squeeze the spectators into the rest of a small cell, which can cost more than on a wide face at this coverage. Only a metal atom that is added, bare or in a complex, may bond to spectators, and not if one of its ligands is their like. Any other bond to one counts as another species, and so as another step. Whether such a layer would form, or last at a process's temperature, isn't tested here.", "the_layer_alone_in_rev-vdW-DF2": {"copies_by_their_bonds": {"Cl to 2 Al": 7, "Cl to 2 Al and 1 Ta": 3, "Cl to 1 Al": 2}, "it_rebuilds_the_face": "It moves atoms of the slab by up to about 1.6 Å."}, "known_errors": ["Against 9 binding energies of H, O and small molecules on Ru, Rh and Ir, derived from measurements, the mean absolute error was 0.33 eV (29% of the mean size) in rev-vdW-DF2, 0.49 (43%) in r²SCAN+rVV10, 0.33 (29%) in optB88-vdW and 0.29 (25%) in RPBE. In rev-vdW-DF2, all of them were too strong. RPBE's error is mostly that of NH₃ and two alkanes, which it binds too weakly or not at all. In rev-vdW-DF2, 7 differences between them of over 0.2 eV (0.61 on average) were 25% off, and 100% had the right sign. So rev-vdW-DF2 missed our pass mark (0.2 eV and 25%, with differences under 50% off and 85% right in sign). Trends between faces are barely tested. No measured case had a halogen, a precursor or a large ligand, or was on Mo or a compound.", "That check is of clean faces. Among spectators only two values were checked, water's binding among O on Ru and CO's barrier to burning among O on Rh (with 0.44 of a layer, against the measured 0.5), and the mean absolute error was 0.18 eV (20% of the mean size) in rev-vdW-DF2, 0.33 (37%) in r²SCAN+rVV10, 0.18 (21%) in optB88-vdW and 0.27 (30%) in RPBE. These are too few for a pass.", "A lower arrangement may exist. A fragment that is no step's reactant has seldom had such a start.", "Of 161 random states and tops on covered faces, a search twice as long from another seed found one lower by over 0.1 eV for 29 (18%), by 1.12 eV at most, and only a higher one for 25. It found one for 1 of the 2 that had none.", "In 14 random cases with no spin in the narrower cells, VASP's r²SCAN+rVV10 gave the saddles' heights over their two ends within 0.008 eV of this program's on average (1.0% of their mean size), and 0.04 eV at worst."], "search": "The learned potential PET-MAD relaxed 124 starts, and then 64 changes to the lowest. Some were set aside, as a spectator rose out of contact with the slab (6 starts); it bonded to a spectator (3 starts). Another learned potential relaxed the lowest again. DFT relaxed 4 of the proposed structures.", "reaction": "0.5 H2(g) → H*", "its_energy_eV": {"covered": {"rev-vdW-DF2": -0.53, "r²SCAN+rVV10": -0.65, "optB88-vdW": -0.52, "RPBE": -0.35, "range": "0.30 eV, 59% of their mean size (0.13 eV without RPBE)", "signs": "agree"}, "clean": {"rev-vdW-DF2": 0.06, "r²SCAN+rVV10": 0.05, "optB88-vdW": 0.05, "RPBE": 0.14}}, "rise_from_the_clean_face_eV": {"rev-vdW-DF2": -0.59, "r²SCAN+rVV10": -0.7, "optB88-vdW": -0.57, "RPBE": -0.5, "range": "0.20 eV, 34% of their mean size (0.13 eV without RPBE)", "signs": "agree"}, "in_rev-vdW-DF2": {"bonded": "H to 2 Al and 1 Ta", "bonded_on_the_clean_face": "H to 2 Al", "bonds_to_the_slab_Å": {"H1–Ta(s)": [1.86], "H1–Al(s)": [1.95, 2.03]}, "bader_charge_e": -0.76, "work_function_eV": {"the_layer_alone": 5.0, "with_it": 4.91}, "wavenumbers_cm-1": "532 683 1592", "to_the_nearest_spectators_Å": ["H1–Cl(l) 2.67", "H1–Cl(l) 3.12", "H1–Cl(l) 3.14"], "structure_Å": "H1 0.00 0.00 -0.66; Ta(s) 0.02 0.90 -2.29; Al(s) 1.42 -1.33 -0.81; Al(s) -1.43 -1.44 -0.75; Cl(l) 0.03 -2.16 0.91; Cl(l) -2.67 -0.39 0.91; Cl(l) 2.70 -0.40 0.89"}, "notes_on_the_results": {"doubts": ["H*, with the layer, moves an atom of the slab by about 1.34 Å, so it doesn't simply lie on the face as that was cut."]}, "run_times": ["a search for a fragment's layers with the learned potential PET-MAD (108 atoms): 2,797 s on 16 vCPUs (AMD EPYC).", "anneals by molecular dynamics, and relaxations with a learned potential, and not DFT (96 atoms): 98 s on one shared H100.", "relaxations with a learned potential, and not DFT, 2 runs (96 to 97 atoms): 2 s each on one shared H100.", "rev-vdW-DF2 relaxation of a slab in our DFT code, 9 runs (96 to 97 atoms): 111 to 276 s each on 16 vCPUs (AMD EPYC, Intel Xeon).", "rev-vdW-DF2 single point on a slab in our DFT code, with a search for lower electronic states, 5 runs (96 to 97 atoms): 73 to 329 s each on 16 vCPUs (AMD EPYC, Intel Xeon).", "a search for a fragment's poses with the learned potential PET-MAD (85 atoms): 38 s on 16 vCPUs (Intel Xeon).", "a search for a fragment's poses among spectators with the learned potential PET-MAD (97 atoms): 569 s on 16 vCPUs (AMD EPYC).", "r²SCAN+rVV10 single point on a slab in our DFT code, with a search for lower electronic states, 3 runs (96 to 97 atoms): 170 to 439 s each on 16 vCPUs (AMD EPYC, Intel Xeon).", "optB88-vdW single point on a slab in our DFT code, with a search for lower electronic states, 3 runs (96 to 97 atoms): 43 to 90 s each on 16 vCPUs (AMD EPYC).", "RPBE single point on a slab in our DFT code, with a search for lower electronic states, 3 runs (96 to 97 atoms): 45 to 120 s each on 16 vCPUs (AMD EPYC, Intel Xeon).", "rev-vdW-DF2 force constants of an adsorbate by finite differences in our DFT code (97 atoms): 80 s on 16 vCPUs (AMD EPYC)."]}